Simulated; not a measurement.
{"property": "adsorption energy", "adsorbate": "C2H6", "adsorbate_name": "ethane", "adsorbate_formula": "C2H6", "surface": "bare α-Al₂O₃(0001)", "series": ["Adsorption of ethyl compounds, EtX, on bare α-Al₂O₃(0001), changing the head group X", "Adsorption of the C2 hydrocarbons on bare α-Al₂O₃(0001), changing the order of the C–C bond", "Adsorption of C2H6 on bare oxides, changing the oxide", "Adsorption of C2H6 on α-Al₂O₃(0001), changing how the surface is ended"], "definition": "The energy of the slab with one adsorbate, less those of the relaxed clean slab and the free adsorbate, so that a negative one means binding. It has no zero-point, thermal or spin–orbit term.", "method": "Plane-wave PAW DFT in our DFT code, with a dipole correction and Gaussian smearing of 0.01 eV, extrapolated to none. r²SCAN+rVV10 relaxed the slabs at a cutoff of 570 eV with the Γ point. rev-vdW-DF2, RPBE-D3, HSE06-D3 and ωB97M-V are self-consistent single points on those structures, at 510 eV (570 for ωB97M-V). D3 is the dftd3 library's, with zero damping for RPBE and Becke–Johnson damping for HSE06. VASP 6.6.1 repeated the main single points at 600 eV, from two starts of the spins and with a free moment. The free adsorbate is in a box, at Γ. Our DFT code's cutoffs are the middle of a smooth edge, and its single points have its search for lower electronic states. The slab's runs have no spin, and that with the adsorbate was tested for a magnetic state.", "slab": "The slab was cut from the bulk crystal, with 4 Al–O₃–Al layers, of which the lowest is held. Its back is bare and relaxed. Its cell has 56 Al and 84 O, and one adsorbate on one side, which is 0.73 per nm².", "search": "The learned potential PET-MAD with D3 proposed poses from 80 starts and 48 further moves. DFT took a few steps in 6 trials, and went on to relax 3. The search was for the whole molecule, and didn't look for its reactions, whose products may lie much lower. Starts were put in contact, so a barrier may lie between the gas and a structure here.", "known_errors": "Against 25 measured energies of small molecules on bare MgO, TiO₂ and ZnO, r²SCAN+rVV10 passed our check. It missed them by 0.12 eV on average (20% of their mean), always binding too strongly, and changes between like cases by 0.08 eV (23%). The other methods' errors in the energies were 9% in rev-vdW-DF2, 17% in RPBE-D3, 24% in HSE06-D3 and 19% in ωB97M-V. In 76 adsorptions of molecules on silicon and, less often, its oxide and nitride, mostly weak ones, the mean differences from our values corrected to CCSD(T) were 8% (0.05 eV) for r²SCAN+rVV10, 10% for rev-vdW-DF2, 12% for ωB97M-V, 15% for RPBE-D3 and 17% for HSE06-D3. In 70 random cases, two searches that were at least as thorough as this one differed by over 0.05 eV in five (by up to 1.2 eV, or about 50%), and in a sixth only one of them found a minimum with the molecule whole. So a lower structure is missed in a few per cent or more. In 25 cases, 1.3 to 2 times the area moved the energy by 0.02 eV on average (1%), and 0.19 at most. In 27 cases on nine crystalline faces, a slab half as thick again moved it by 0.01 eV on average (1%) and 0.08 at most, but on rutile TiO₂(110) the thickness moved it by up to 0.3 eV (12%).", "adsorption_energy_eV": {"r²SCAN+rVV10": -0.52, "rev-vdW-DF2": -0.42, "RPBE-D3": -0.44, "HSE06-D3": -0.57, "ωB97M-V": -0.51, "r²SCAN+rVV10 in VASP": -0.53}, "agreement": "The 5 functionals agree on the sign. They span 0.15 eV, or 29% of r²SCAN+rVV10's value.", "log10_of_the_desorption_rate_per_s": {"about": "Only an estimate, which takes the binding energy for the barrier. Its prefactor of 1e15 per second is assumed, and could be off by two or three powers of ten. Each 0.1 eV of error in the energy is about another, and r²SCAN+rVV10 mostly binds too strongly, so the true rate is probably higher, and may lie outside the range. A reaction may come first.", "150 °C": {"r²SCAN+rVV10": 9, "range_over_the_functionals": [8, 10]}, "300 °C": {"r²SCAN+rVV10": 10, "range_over_the_functionals": [10, 11]}}, "in_r²SCAN+rVV10": {"geometry": {"about": "A bond here is a distance within 0.4 Å of the sum of two covalent radii, or 0.3 Å with H, and a partial one within about 0.7 Å.", "binding": "Its C is near enough to the surface's Al for a long or partial bond.", "bonds_to_the_surface": {"adsorbate C (which had bonds to 1 C and 3 H) to surface Al (which had bonds to 3 O)": {"ang": [2.44], "bond_index_ICOBI": [0.13]}}, "height_of_its_lowest_C_over_the_outermost_Al_and_O_ang": 2.73, "its_most_changed_bonds_free_and_adsorbed_ang": {"C–H": [[1.091, 1.108], [1.091, 1.102], [1.091, 1.09], [1.091, 1.09]], "C–C": [[1.522, 1.522]]}, "largest_move_in_the_slab_but_for_H_ang": {"Al": 0.2}, "shortest_distance_to_its_periodic_images_ang": 9.89}, "parts_of_the_energy_eV": {"straining_the_slab": 0.11, "straining_the_adsorbate": 0.05, "joining_the_two_in_those_shapes": -0.68}, "rVV10's_term_within_the_whole_eV": -0.18, "bader_charges_e": {"net_on_the_adsorbate's_atoms": 0.0, "at_its_closest_bonds_before_and_after": {"adsorbate C (which had bonds to 1 C and 3 H)": [0.06, -0.07], "surface Al (which had bonds to 3 O)": [2.55, 2.56]}}, "dipole_of_the_free_adsorbate_debye": 0.0, "shift_of_the_vacuum_level_on_adsorption_eV": -0.38, "structure": {"about": "In Å, from the slab's nearest atom, with z along the outward normal.", "cell_ang": [[12.576, 0.0, 0.0], [-6.288, 10.891, 0.0], [0.0, 0.0, 28.0]], "adsorbate": ["C 1.24 -1.20 2.83", "C 0.31 -0.07 2.42", "H 2.09 -0.81 3.40", "H 1.61 -1.73 1.96", "H 0.71 -1.91 3.47", "H 0.84 0.70 1.84", "H -0.11 0.49 3.26", "H -0.59 -0.46 1.92"], "nearest_atoms_of_the_slab": ["Al 0.00 0.00 0.00", "O -1.29 -1.06 -0.35", "O 1.55 -0.59 -0.37", "O -0.28 1.64 -0.35", "O 0.62 -3.01 -0.33", "O 3.18 -2.62 -0.34", "O 2.29 2.03 -0.33", "Al 1.78 -2.07 -1.50", "O -2.92 0.96 -0.33", "Al 2.68 0.51 -1.21", "Al 4.49 -1.56 -0.24", "Al 0.89 -4.67 -0.23", "Al -0.90 -2.58 -1.21", "Al 0.89 2.58 -1.49"]}}, "orbital_levels_from_the_vacuum_eV": {"about": "A thin slab's edges differ from a thick crystal's, and may be those of either face. An empty level within 1.2 eV of the vacuum is left out.", "r²SCAN+rVV10": {"clean_slab_over_the_whole_zone": {"highest_filled": -6.63, "lowest_empty": -1.29}, "free_adsorbate": {"highest_filled": -8.42}, "with_the_adsorbate_on_the_mesh": {"highest_filled": -6.27, "shares_of_those_on_the_adsorbate": [0.0]}}, "HSE06": {"clean_slab_over_the_whole_zone": {"highest_filled": -7.37}, "free_adsorbate": {"highest_filled": -9.18}, "with_the_adsorbate_on_the_mesh": {"highest_filled": -7.0, "shares_of_those_on_the_adsorbate": [0.0]}}}, "runs_below": "They are those on the slab with its adsorbate, and any that ran out of memory. The references' had like inputs, and are left out with their warnings. The first steps were stopped after six on purpose, which our DFT code can call a failure.", "run_times": ["search for poses with the learned potential PET-MAD-S 1.6.0 and D3 (148 atoms): 2,674 s on 16 vCPUs (AMD EPYC).", "r²SCAN+rVV10 first steps from several poses in our DFT code, 2 runs (148 atoms): 162 to 310 s each on 8 vCPUs (AMD EPYC).", "r²SCAN+rVV10 relaxation in our DFT code, 3 runs (148 atoms): 124 to 308 s each on 8 vCPUs (AMD EPYC).", "r²SCAN+rVV10 single point in our DFT code (148 atoms): 211 s on 8 vCPUs (AMD EPYC).", "rev-vdW-DF2 and RPBE single points in our DFT code (148 atoms): 46 s on 8 vCPUs (AMD EPYC).", "HSE06 single point in our DFT code (148 atoms): 13 s on one H200.", "ωB97M-V single point in our DFT code (148 atoms): 16 s on one H200."]}